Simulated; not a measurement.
{"formula": "Y4Cu2AgAl", "space_group": "R-3m", "property": "orbital make-up of the electronic states", "method": {"name": "r²SCAN, with Löwdin's projections of the states", "program": "our DFT code", "known_error": "In our tests on 61 crystals, our DFT code and VASP agreed within 0.05 eV on a centre and 1 point on a share nine times in ten, but another choice of orbitals often changes a share by 10 to 60% of itself, and typically moves a centre by 0.1 eV, or by 0.3 for an early metal's d and 0.7 for a metal's p."}, "notes": ["Our DFT code projects the states on free atoms' orbitals, made orthogonal by Löwdin's method, and our own script averages over energy, so counts and shares are approximate.", "A shell's centre is the mean energy of the middle 80% of its filled states, over all its element's atoms, and its marks are the means around their 10% and 90% points. Its count includes its share of the bonds, so a formally empty shell has one too.", "Energies are from the Fermi level, and states are counted down to −12 eV, or −17 for Y 4d and Al 3p. A shell may have gaps between its marks, so its centre is a mean and needn't be a level. Weight in a distant band can pull a mark far out, and the centre too.", "Densities of states are of both spins, and are converged to about 5%, except beside narrow peaks and in dips. Those at the Fermi level are averaged over about 0.1 eV, so beside a steep edge they take in its tail.", "The rest of the states lies in shells that aren't named, such as most elements' outer s, or in no orbital, as between the atoms. Most metals' empty p shells aren't projected on, so their neighbours' counts and shares take in part of that weight.", "The d shell of Y is wide enough to take in part of the neighbours' states, so its weight in the filled states and at the Fermi level can be too high."], "values": {"filled_shells": {"Y 4d": {"electrons_per_atom": 2.2, "centre_eV": -1.94, "lower_mark_eV": -4.6, "upper_mark_eV": -0.3}, "Cu 3d": {"electrons_per_atom": 9.7, "centre_eV": -2.99, "lower_mark_eV": -3.2, "upper_mark_eV": -2.6}, "Ag 4d": {"electrons_per_atom": 9.7, "centre_eV": -5.52, "lower_mark_eV": -5.6, "upper_mark_eV": -5.2}, "Al 3p": {"electrons_per_atom": 2.5, "centre_eV": -1.91, "lower_mark_eV": -4.0, "upper_mark_eV": -0.6}}, "states_at_the_fermi_level_per_eV_per_atom": 0.65, "mean_states_per_eV_per_atom_in_ranges_from_the_fermi_level": {"−1.5 to 0 eV": 0.63, "−0.3 to 0 eV": 0.63, "0 to 0.3 eV": 0.73, "0 to 1.5 eV": 0.74}, "shares_at_the_fermi_level_percent": {"Y 4d": 65, "Al 3p": 9, "Cu 3d": 5, "Ag 4d": 1, "the rest": 21}, "states_at_the_fermi_level_per_eV_per_atom_of_its_element": {"Y 4d": 0.84, "Cu 3d": 0.12, "Ag 4d": 0.039, "Al 3p": 0.46}}, "structure": {"cell": {"a": 5.012, "c": 24.726}, "sites": [["Y", "6c", 0, 0, 0.1239], ["Y", "6c", 0, 0, 0.3747], ["Cu", "6c", 0, 0, 0.2446], ["Ag", "3a", 0, 0, 0], ["Al", "3b", 0, 0, 0.5]], "relaxed_in": "r²SCAN", "starting_structure": "a calculated one from the Alexandria database"}, "ground_state": {"method": "r²SCAN", "program": "our DFT code", "energy_above_hull_meV_per_atom": 42, "magnetic_order": "none"}, "notes_on_the_results": {"notes": ["Within 1.5 eV of the Fermi level the density of states, per eV and atom and averaged over about 0.1 eV, is highest (1.04) at the upper end of that range. Within 1.5 eV of the Fermi level it is lowest (0.24) at +1.00 eV."]}, "run_times": {"this_property": ["Our DFT code, r²SCAN single point with density of states (8 atoms, 8×8×8 k-mesh, 15×15×15 k-mesh for the density of states): 25 s on 16 vCPUs (AMD EPYC)."]}}